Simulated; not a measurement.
{"formula": "Ti5MnRu6", "space_group": "Immm", "property": "Bader charges", "method": {"name": "r²SCAN, with Bader's analysis of the density", "program": "our DFT code", "known_error": "In our tests on over 100 crystals, our DFT code's and VASP's mean charges of an element differed by 0.01 e in the median, and by about 0.3 e at most, in perchlorates, where our DFT code's match a calculation with all the electrons."}, "notes": ["A Bader charge is not an oxidation state: in a salt it's usually smaller, and in an alloy it also counts how the atoms share the space.", "Our own script averages the atoms' charges, and gives any maximum of the density on a bond between two like atoms of a non-metal or metalloid to those atoms.", "Electrons between the atoms, as in an electride, count as an atom's unless the density has a maximum there.", "The remaining notes are on the crystal's structure and ground state.", "r²SCAN can give a metal moments that are too large, or that the real one lacks, and can choose the wrong order."], "structure": {"cell": {"a": 4.32, "b": 6.133, "c": 12.944}, "sites": [["Ti", "2a", 0, 0, 0], ["Ti", "4i", 0, 0, 0.3388], ["Ti", "4j", 0.5, 0, 0.1682], ["Mn", "2d", 0.5, 0, 0.5], ["Ru", "4h", 0, 0.2558, 0.5], ["Ru", "8l", 0, 0.2481, 0.1681]], "relaxed_in": "r²SCAN", "starting_structure": "a calculated one from the Alexandria database"}, "values": {"mean_charges_e": {"Ti": 1.45, "Mn": 0.61, "Ru": -1.31}, "mean_basin_volumes_Å3": {"Ti": 9.1, "Mn": 11.0, "Ru": 19.2}}, "ground_state": {"method": "r²SCAN", "program": "our DFT code", "energy_above_hull_meV_per_atom": 4, "magnetic_order": "ferromagnetic"}, "run_times": {"this_property": ["Our DFT code, r²SCAN single point with Bader charges (12 atoms, 576 k-points, spin-polarised): 38 s on 16 vCPUs (AMD EPYC)."]}}